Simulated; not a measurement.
{"material": "5 layers of WSe₂, stacked as AbA CaC AcA CaC AcA", "series": ["5 layers of WSe₂: the stacking changes"], "method": "Plane-wave PAW DFT in VASP, with static nuclei and a dipole correction, for a free-standing stack. It's relaxed in r²SCAN+rVV10 at 380 eV and 12×12 k-points, and again in each of rev-vdW-DF2, optB86b-vdW and LDA, on that method's own lattice. The lattice is the lone layer's. HSE06-D3(BJ) gives single points on the r²SCAN+rVV10 structures, at 350 eV and 6×6 k-points. Levels are generalised Kohn–Sham ones, on the mesh and the lines of symmetry, or for HSE06 on its mesh and at the main method's edges and valleys. Spin–orbit coupling is left out unless it's named, and starts with spin were tried in r²SCAN+rVV10. Each layer's type of structure is assumed, and it may never have been made in that form. The stacking is chosen, and keeps its threefold symmetry. It needn't be the lowest. The FFT grids are set by hand, so that compared runs share them, and VASP warns wherever one is under its accurate size.", "definitions": "A stacking's letters are its planes' sites from the bottom, with capitals for the anions and a space between layers. Two layers are parallel if the sites run the same way from the first plane of each to its second. The binding energy is against the layers alone on the same lattice, per area of one interface, and a spacing is between the facing planes of atoms. The potential's step is the electrostatic potential in the vacuum above less that below, and so is positive where the dipole points up. An electron's vacuum level is that much higher below than above. The polarisation is the dipole per area, which is ε₀ times the step. The moved electrons are those that cross the middle of a gap as the layers are put together.", "known_errors": ["Against measurements, r²SCAN+rVV10's mean absolute error, as a share of their mean, is 16% for the steps of BN's and four dichalcogenides' parallel stacks of 2 to 6 layers (chiefly Wang et al., arXiv:2108.07659, and Cao et al., arXiv:2407.20303; 14 values, mostly too low; 18% in changes between like cases, with 13 of 16 the right way; mark met); 0.3% for hexagonal layers' lattice constants, against their bulk crystals' (11 values, mostly too high; 2.2% in changes between like cases, with 53 of 53 the right way; mark met); 1.6% for the distances between layers' middles, against their bulk crystals' (13 values, mostly too high; 3.4% in changes between like cases, with 67 of 67 the right way; mark met). The marks are our own, and were set beforehand.", "r²SCAN+rVV10's steps are 10% off measured ones in bilayers and 20% in thicker stacks, for BN and dichalcogenides. It puts MoS₂'s above those of WS₂, MoSe₂ and WSe₂, where the one study of all four puts it lowest.", "The LDA has no long-range dispersion. Its binding energies in an early sample of bilayers differ from r²SCAN+rVV10's by 34% (144 cases, mostly below, and 50% at worst).", "Band edges and gaps weren't checked against measurements. These methods' gaps, HSE06's included, are usually under a free layer's quasiparticle gap."], "layers": [{"layer": "WSe₂", "structure": "trigonal prismatic (H)", "r²SCAN+rVV10": {"own_lattice_constant_A": 3.303, "strain_percent": 0.0, "size_of_its_own_step_V": 0.0}}], "each_layer_against_the_one_below": ["parallel", "antiparallel", "antiparallel", "antiparallel"], "lattice_constant_A": {"r²SCAN+rVV10": 3.303, "rev-vdW-DF2": 3.299, "optB86b-vdW": 3.297, "LDA": 3.252}, "binding_energy_meV_per_A2": {"r²SCAN+rVV10": 22.37, "LDA": 13.17}, "spacings_from_the_bottom_A": {"r²SCAN+rVV10": [3.281, 3.261, 3.261, 3.268], "rev-vdW-DF2": [3.187, 3.179, 3.179, 3.178], "optB86b-vdW": [3.2, 3.19, 3.19, 3.189], "LDA": [3.084, 3.075, 3.075, 3.067]}, "potential's_step_mV": {"r²SCAN+rVV10": 47.8, "rev-vdW-DF2": 53.2, "optB86b-vdW": 50.6, "LDA": 66.2, "HSE06-D3(BJ)": 44.9}, "methods_agree_on_its_sign": "yes", "polarisation_pC_per_m": {"r²SCAN+rVV10": 0.423, "rev-vdW-DF2": 0.471, "optB86b-vdW": 0.448, "LDA": 0.586, "HSE06-D3(BJ)": 0.398}, "rise_of_the_mean_potential_at_the_atoms_from_each_layer_to_the_next_mV": {"r²SCAN+rVV10": [53.6, 0.6, -0.2, -7.2], "rev-vdW-DF2": [61.1, 0.6, 0.0, -9.7], "rev-vdW-DF2 with spin–orbit coupling": [60.0, 0.6, -0.1, -9.3], "optB86b-vdW": [57.6, 0.7, -0.1, -8.8], "LDA": [76.5, 0.9, 0.1, -13.0], "HSE06": [51.1, 0.6, -0.2, -7.5]}, "electrons_moved_up_across_each_gap_1e12_per_cm2": {"r²SCAN+rVV10": [-1.49, 0.01, 0.0, 0.1]}, "gap_eV": {"r²SCAN+rVV10": 1.22, "rev-vdW-DF2": 1.032, "rev-vdW-DF2 with spin–orbit coupling": 0.941, "optB86b-vdW": 1.057, "LDA": 0.943, "HSE06": 1.611}, "valence_and_conduction_edges_against_the_vacuum_above_eV": {"r²SCAN+rVV10": [-5.067, -3.847], "rev-vdW-DF2": [-5.09, -4.058], "rev-vdW-DF2 with spin–orbit coupling": [-5.032, -4.091], "optB86b-vdW": [-5.052, -3.995], "LDA": [-5.066, -4.123], "HSE06": [-5.242, -3.63]}, "their_places": {"r²SCAN+rVV10": ["Γ, with 8%, 28%, 36%, 23% and 5% on the layers from the bottom", "0.53 of the way from Γ to K, with 4%, 21%, 35%, 29% and 10% on the layers from the bottom"], "rev-vdW-DF2 with spin–orbit coupling": ["K, with 99%, 1%, 0%, 0% and 0% on the layers from the bottom", "0.56 of the way from Γ to K, with 10%, 31%, 22%, 30% and 7% on the layers from the bottom"], "HSE06": ["Γ, with 7%, 28%, 36%, 24% and 5% on the layers from the bottom", "0.53 of the way from Γ to K, with 5%, 21%, 35%, 29% and 10% on the layers from the bottom"]}, "r²SCAN+rVV10_structure": {"cell_A": [[2.8606, -1.6516, 0.0], [2.8606, 1.6516, 0.0], [0.0, 0.0, 44.0]], "fractional_positions": {"Se": "0.0000 0.0000 0.1619; 0.0000 0.0000 0.2376; 0.6667 0.6667 0.3122; 0.6667 0.6667 0.3880; 0.0000 0.0000 0.4621; 0.0000 0.0000 0.5380; 0.6667 0.6667 0.6121; 0.6667 0.6667 0.6879; 0.0000 0.0000 0.7622; 0.0000 0.0000 0.8380", "W": "0.3333 0.3333 0.1997; 0.0000 0.0000 0.3501; 0.6667 0.6667 0.5001; 0.0000 0.0000 0.6500; 0.6667 0.6667 0.8001"}}, "run_times": ["r²SCAN+rVV10 relaxation in VASP, 3 runs (3 atoms): 64 to 112 s each on 8 vCPUs (AMD EPYC).", "r²SCAN+rVV10 relaxation in VASP (15 atoms): 1,059 s on 16 vCPUs (Intel Xeon).", "r²SCAN+rVV10 single point and bands in VASP (15 atoms): 343 s on 32 vCPUs (AMD EPYC).", "rev-vdW-DF2 relaxation in VASP, 2 runs (3 atoms): 71 to 74 s each on 8 vCPUs (AMD EPYC).", "rev-vdW-DF2 relaxation in VASP (15 atoms): 384 s on 16 vCPUs (AMD EPYC).", "rev-vdW-DF2 single point and bands in VASP (15 atoms): 303 s on 16 vCPUs (AMD EPYC).", "rev-vdW-DF2 single point and bands with spin–orbit coupling in VASP (15 atoms): 1,405 s on 32 vCPUs (AMD EPYC).", "optB86b-vdW relaxation in VASP, 2 runs (3 atoms): 71 to 81 s each on 8 vCPUs (AMD EPYC, Intel Xeon).", "optB86b-vdW relaxation in VASP (15 atoms): 1,063 s on 16 vCPUs (Intel Xeon).", "optB86b-vdW single point and bands in VASP (15 atoms): 268 s on 16 vCPUs (Intel Xeon).", "LDA relaxation in VASP, 2 runs (3 atoms): 26 to 29 s each on 8 vCPUs (AMD EPYC).", "LDA relaxation in VASP (15 atoms): 373 s on 16 vCPUs (Intel Xeon).", "LDA single point and bands in VASP (15 atoms): 172 s on 16 vCPUs (AMD EPYC).", "r²SCAN+rVV10 single points with spin in VASP (15 atoms): 1,246 s on 16 vCPUs (AMD EPYC).", "r²SCAN+rVV10 single points of the layers, together and alone, in VASP (15 atoms): 569 s on 16 vCPUs (Intel Xeon).", "HSE06-D3(BJ) single point in VASP (15 atoms): 1,175 s on 32 vCPUs (AMD EPYC)."]}